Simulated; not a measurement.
{"formula": "CsNdCr2O8", "space_group": "P2/c", "property": "effective masses", "method": {"name": "r²SCAN without spin–orbit coupling or phonons, as the bare bands' conductivity masses, averaged over each edge's carriers at 300 K", "program": "Our DFT code and BoltzTraP2 26.3.1"}, "notes": ["A carrier's mass is the harmonic mean over directions.", "The distance to the next band is the least at one k-point, among the states within 0.1 eV of the edge.", "A density-of-states mass gives the effective density of states at 300 K, and can lie under the conductivity mass where a band isn't parabolic.", "Real 4f levels, which are left out, can lie within the gap, and then take the place of a band edge.", "Coordinates of k are in the reciprocal axes of the conventional cell.", "The remaining notes are on the crystal's structure and ground state.", "Nd is calculated as trivalent, with its 4f electrons held in the core, so their moment and levels are left out. Its PAW file is pslibrary's, regenerated with an added f projector that was set by agreement with VASP.", "The gap in r²SCAN is usually too narrow, but the 4f levels that are left out, above all Pr's and Tb's, can really lie inside a wide gap, and make the real one narrower still."], "caution": "Some of these results are doubtful; see the notes after them.", "structure": {"cell": {"a": 9.282, "b": 5.544, "c": 7.906, "beta": 97.61}, "sites": [["Cs", "2e", 0, 0.179, 0.25], ["Nd", "2f", 0.5, 0.0938, 0.25], ["Cr", "4g", 0.2844, 0.329, 0.8261], ["O", "4g", 0.1366, 0.3166, 0.9097], ["O", "4g", 0.2732, 0.1505, 0.6598], ["O", "4g", 0.3184, 0.3904, 0.2753], ["O", "4g", 0.4265, 0.211, 0.9527]], "relaxed_in": "r²SCAN", "starting_structure": "a calculated one from the Open Quantum Materials Database"}, "values": {"electron_mass_mₑ": 18, "electron_masses_by_direction_mₑ": {"along b": 9.5, "at 21° from [101]": 30, "at 12° from [10−1]": 39}, "electron_density_of_states_mass_mₑ": 14, "effective_density_of_conduction_states_at_300_K_per_cm3": 1.4e+21, "conduction_bottom_at": "Γ", "distance_to_the_next_conduction_band_eV": 0.0, "hole_mass_mₑ": 11, "hole_masses_by_direction_mₑ": {"along c": 4.7, "normal to the bc plane": 39, "along b": 44}, "hole_density_of_states_mass_mₑ": 15, "effective_density_of_valence_states_at_300_K_per_cm3": 1.4e+21, "valence_top_at": "zone-boundary point k = (0.5, 0, 0)", "distance_to_the_next_valence_band_eV": 0.0}, "ground_state": {"method": "r²SCAN", "program": "our DFT code", "energy_above_hull_meV_per_atom": 0, "magnetic_order_without_4f_moments": "none"}, "notes_on_the_results": {"notes": ["The valence band comes within 0.02 eV of its top at Γ too."], "on_the_method": {"known_error": "We have no test on bands as narrow as its electrons' and holes', whose masses depend strongly on the functional, and whose real carriers often hop as small polarons."}}, "run_times": {"this_property": ["Our DFT code, r²SCAN single point with band energies, 5 runs (24 atoms, 24 k-points): from 15 s (bands at 46 k-points) to 46 s (bands at 288 k-points) on 16 vCPUs (Intel Xeon), summing to 2.8 min.", "Our DFT code, r²SCAN single point with band energies (24 atoms, 24 k-points, bands at 1 k-point): 17 s on 4 vCPUs (Intel Xeon).", "BoltzTraP2, band interpolation and Boltzmann transport (24 atoms, 16 bands, 472 irreducible k-points): 9 s on 4 vCPUs (AMD EPYC).", "Together these used 47 vCPU-minutes."]}}